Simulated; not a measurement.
{"formula": "CuAg9", "space_group": "Cmmm", "property": "Bader charges", "method": {"name": "r²SCAN, with Bader's analysis of the density", "program": "our DFT code", "known_error": "In our tests on over 100 crystals, our DFT code's and VASP's mean charges of an element differed by 0.01 e in the median, and by about 0.3 e at most, in perchlorates, where our DFT code's match a calculation with all the electrons."}, "notes": ["A Bader charge is not an oxidation state: in a salt it's usually smaller, and in an alloy it also counts how the atoms share the space.", "Our own script averages the atoms' charges, and gives any maximum of the density on a bond between two like atoms of a non-metal or metalloid to those atoms.", "Electrons between the atoms, as in an electride, count as an atom's unless the density has a maximum there."], "values": {"mean_charges_e": {"Cu": 0.13, "Ag": -0.01}, "mean_basin_volumes_Å3": {"Cu": 13.4, "Ag": 17.1}}, "structure": {"cell": {"a": 4.068, "b": 20.311, "c": 4.054}, "sites": [["Cu", "2a", 0, 0, 0], ["Ag", "2c", 0.5, 0, 0.5], ["Ag", "4i", 0, 0.1986, 0], ["Ag", "4i", 0, 0.4043, 0], ["Ag", "4j", 0, 0.0957, 0.5], ["Ag", "4j", 0, 0.3015, 0.5]], "relaxed_in": "r²SCAN", "starting_structure": "a calculated one from the Open Quantum Materials Database"}, "ground_state": {"method": "r²SCAN", "program": "our DFT code", "energy_above_hull_meV_per_atom": 40, "magnetic_order": "none"}, "notes_on_the_results": {"notes": ["The remaining notes are on the crystal's structure and ground state.", "Another structure of this formula, one from OQMD in space group P4/mmm, lies 10 meV per atom below the crystal."]}, "run_times": {"this_property": ["Our DFT code, r²SCAN single point with Bader charges (10 atoms, 560 k-points): 51 s on 4 vCPUs (Intel Xeon)."]}}